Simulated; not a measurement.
{"formula": "Ba4Te3Br2", "space_group": "C2/m", "property": "orbital make-up of the electronic states", "method": {"name": "r²SCAN+rVV10, with Löwdin's projections of the states", "program": "our DFT code", "known_error": "In our tests on 61 crystals, our DFT code and VASP agreed within 0.05 eV on a centre and 1 point on a share nine times in ten, but another choice of orbitals often changes a share by 10 to 60% of itself, and typically moves a centre by 0.1 eV, or by 0.3 for an early metal's d and 0.7 for a metal's p."}, "notes": ["Our DFT code projects the states on free atoms' orbitals, made orthogonal by Löwdin's method, and our own script averages over energy, so counts and shares are approximate.", "A shell's centre is the mean energy of the middle 80% of its filled states, over all its element's atoms, and its marks are the means around their 10% and 90% points. Its count includes its share of the bonds, so a formally empty shell has one too.", "Energies are from the valence-band top, and states are counted down to −17 eV. A shell may have gaps between its marks, so its centre is a mean and needn't be a level. Weight in a distant band can pull a mark far out, and the centre too.", "The shares of the highest filled and the lowest empty state are means over any states that are degenerate with them. Those within 0.3 eV can differ, since a flatter band nearby can outweigh that state.", "The rest of the states lies in shells that aren't named, such as most elements' outer s, or in no orbital, as between the atoms. Most metals' empty p shells aren't projected on, so their neighbours' counts and shares take in part of that weight.", "The empty d shell of Ba is projected on for the shares, and not for the counts.", "The d shell of Ba is wide enough to take in part of the neighbours' states, so its weight in the filled states can be too high.", "These states are calculated without spin–orbit coupling, which would split Ba 5p, Br 4p and Te 5p.", "The remaining notes are on the crystal's structure and ground state.", "The gap in r²SCAN+rVV10 is typically 20 to 30% too narrow, by our tests.", "With spin–orbit coupling a gap in r²SCAN+rVV10 is usually too narrow, so it needn't be nearer the real one than the gap without."], "structure": {"cell": {"a": 16.484, "b": 4.931, "c": 12.484, "beta": 125.37}, "sites": [["Ba", "4i", 0.231, 0, 0.3042], ["Ba", "4i", 0.4067, 0, 0.1045], ["Te", "2a", 0, 0, 0], ["Te", "4i", 0.1822, 0, 0.7934], ["Br", "4i", 0.3655, 0, 0.6254]], "relaxed_in": "r²SCAN+rVV10", "starting_structure": "a calculated one from the Alexandria database"}, "values": {"filled_shells": {"Ba 5p": {"electrons_per_atom": 6.0, "centre_eV": -12.49, "lower_mark_eV": -12.7, "upper_mark_eV": -12.1}, "Te 5s": {"electrons_per_atom": 1.9, "centre_eV": -8.98, "lower_mark_eV": -9.9, "upper_mark_eV": -8.8}, "Te 5p": {"electrons_per_atom": 5.4, "centre_eV": -0.63, "lower_mark_eV": -1.3, "upper_mark_eV": -0.2}, "Br 4p": {"electrons_per_atom": 5.8, "centre_eV": -2.94, "lower_mark_eV": -3.3, "upper_mark_eV": -2.6}}, "shares_within_0.3_eV_of_the_valence_band_top_percent": {"Te 5p": 83, "Ba 5d": 13, "Br 4p": 2, "the rest": 3}, "shares_within_0.3_eV_of_the_conduction_band_bottom_percent": {"Ba 5d": 93, "Te 5p": 2, "Br 4p": 2, "the rest": 4}, "shares_of_the_highest_filled_state_percent": {"Te 5p": 88, "Ba 5d": 7, "Br 4p": 2, "the rest": 2}, "shares_of_the_lowest_empty_state_percent": {"Ba 5d": 94, "Br 4p": 2, "the rest": 4}}, "ground_state": {"method": "r²SCAN+rVV10", "program": "our DFT code", "energy_above_hull_meV_per_atom": 90, "magnetic_order": "none"}, "notes_on_the_results": {"notes": ["The highest energy at which Ba 5p holds most of the states is −12.20 eV, and the next band begins 2.90 eV above that."]}, "run_times": {"this_property": ["Our DFT code, r²SCAN+rVV10 single point with density of states, 2 runs (9 atoms, 6×6×6 k-mesh, 12×12×12 k-mesh for the density of states): 2.1 to 2.6 min each on 16 vCPUs (Intel Xeon).", "Of these, the runs added for the analysis of the shells (methods run: r²SCAN+rVV10) used 41 vCPU-minutes.", "Of these, the runs added for the analysis of the band edges (methods run: r²SCAN+rVV10) used 34 vCPU-minutes.", "A calculation may also rest on runs that weren't added for it."]}}